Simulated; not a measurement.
{"formula": "Ti3NiRh2GaAl2", "space_group": "Amm2", "property": "Bader charges", "method": {"name": "r²SCAN, with Bader's analysis of the density", "program": "our DFT code", "known_error": "In our tests on over 100 crystals, our DFT code's and VASP's mean charges of an element differed by 0.01 e in the median, and by about 0.3 e at most, in perchlorates, where our DFT code's match a calculation with all the electrons."}, "notes": ["A Bader charge is not an oxidation state: in a salt it's usually smaller, and in an alloy it also counts how the atoms share the space.", "Our own script averages the atoms' charges, and gives any maximum of the density on a bond between two like atoms of a non-metal or metalloid to those atoms.", "Electrons between the atoms, as in an electride, count as an atom's unless the density has a maximum there."], "values": {"mean_charges_e": {"Ti": 1.41, "Ni": -2.33, "Rh": -2.28, "Ga": -0.21, "Al": 1.43}, "mean_basin_volumes_Å3": {"Ti": 10.1, "Ni": 20.7, "Rh": 23.8, "Ga": 15.3, "Al": 8.6}}, "structure": {"cell": {"a": 3.022, "b": 12.206, "c": 7.105}, "sites": [["Ti", "2a", 0, 0, 0], ["Ti", "4d", 0, 0.1931, 0.4107], ["Ni", "2a", 0, 0, 0.6024], ["Rh", "4e", 0.5, 0.1692, 0.1029], ["Ga", "2b", 0.5, 0, 0.336], ["Al", "4e", 0.5, 0.131, 0.7399]], "relaxed_in": "r²SCAN", "starting_structure": "a calculated one from the Open Quantum Materials Database"}, "ground_state": {"method": "r²SCAN", "program": "our DFT code", "energy_above_hull_meV_per_atom": 43, "magnetic_order": "none"}, "run_times": {"this_property": ["Our DFT code, r²SCAN single point with Bader charges (9 atoms, 660 k-points): 52 s on 4 vCPUs (AMD EPYC)."]}}